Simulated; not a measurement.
{"formula": "BaSr7Mo8O24", "space_group": "P2", "property": "magnetic ground state among collinear orders", "method": {"name": "r²SCAN+U (U = 2.7 eV on Mo)", "program": "dft", "known_error": "On oxides and halides with a U in our tests, it told rightly whether a magnet has a net moment or is an antiferromagnet in 158 of 184, missed measured ordered moments by 0.3 μB on average, and gave an order to 10 of 11 that really have none. Its competing phases and elements may have used any of our builds. Put on one zero, their energies agreed within 0.13 meV per atom in nine of ten, but about one magnetic run in fifty ended in another state."}, "notes": ["The moments are spins alone, and a site's is that within a sphere whose radius is about 0.4 of its atom's shortest bond. That holds only a third to three quarters of a 4d or 5d ion's spin.", "A label such as Mo1 counts that element's sites, in the structure's order.", "The gap in r²SCAN+U may be too narrow, but a U on Mo or W can also open a gap in a crystal that is really a metal.", "With a U, an order of the d orbitals can distort a crystal far more than it really does."], "caution": "Some of these results are doubtful; see the notes after them.", "values": {"magnetic_order": "antiferromagnetic", "kind_of_order_is_decided_in_this_method": true, "net_moment_μB_per_formula_unit": 0.0, "site_moments_μB": {"Mo1": [1.01, -1.01], "Mo3": [1.03, -1.03], "Mo4": [1.02, -1.02], "Mo2": [1.03, -1.03]}, "list_of_orders_from_another_structure_or_filling": [{"order": "spins opposed in half of the Mo–Mo pairs at 3.98 Å, half at 4.02 Å, half at 4.06 Å, 5/6 at 5.66 Å and half at 5.71 Å", "energy_meV_per_magnetic_atom": -89}, {"order": "spins opposed in half of the Mo–Mo pairs at 3.98 Å, half at 4.02 Å, 3/4 at 4.06 Å, 2/3 at 5.66 Å and half at 5.71 Å", "energy_meV_per_magnetic_atom": -85}, {"order": "the ground state's order (spins opposed in half of the Mo–Mo pairs at 3.98 Å, half at 4.02 Å, all at 4.06 Å, 5/6 at 5.66 Å and half at 5.71 Å)", "energy_meV_per_magnetic_atom": -85}, {"order": "spins opposed in none of the Mo–Mo pairs at 3.98 Å, all at 4.02 Å, all at 4.06 Å, 2/3 at 5.66 Å and half at 5.71 Å", "energy_meV_per_magnetic_atom": -74}, {"order": "spins opposed in all of the Mo–Mo pairs at 3.98 Å, all at 4.02 Å, all at 4.06 Å, none at 5.66 Å and none at 5.71 Å", "energy_meV_per_magnetic_atom": -63}, {"order": "parallel spins", "energy_meV_per_magnetic_atom": 0}]}, "structure": {"cell": {"a": 7.892, "b": 8.129, "c": 8.077, "beta": 90.08}, "sites": [["Ba", "1a", 0, 0, 0], ["Sr", "1a", 0, 0.4987, 0], ["Sr", "1b", 0, 0.0047, 0.5], ["Sr", "1b", 0, 0.5002, 0.5], ["Sr", "1c", 0.5, 0.0134, 0], ["Sr", "1c", 0.5, 0.5113, 0], ["Sr", "1d", 0.5, 0.0168, 0.5], ["Sr", "1d", 0.5, 0.5193, 0.5], ["Mo", "2e", 0.2509, 0.2588, 0.2514], ["Mo", "2e", 0.2508, 0.2588, 0.7483], ["Mo", "2e", 0.251, 0.7567, 0.2511], ["Mo", "2e", 0.251, 0.7567, 0.7489], ["O", "2e", 0.0004, 0.2543, 0.7747], ["O", "2e", 0.0001, 0.7688, 0.7171], ["O", "2e", 0.22, 0.2345, 0.4953], ["O", "2e", 0.2208, 0.7302, 0.9948], ["O", "2e", 0.2404, 0.5125, 0.2746], ["O", "2e", 0.2409, 0.5036, 0.7248], ["O", "2e", 0.2654, 0.003, 0.2322], ["O", "2e", 0.2652, 0.013, 0.7682], ["O", "2e", 0.279, 0.2806, 0.005], ["O", "2e", 0.2851, 0.7793, 0.5051], ["O", "2e", 0.4996, 0.2688, 0.2814], ["O", "2e", 0.4999, 0.744, 0.2191]], "relaxed_in": "r²SCAN+U (U = 2.7 eV on Mo)", "starting_structure": "a guess, made by putting other elements into another crystal's structure, and relaxing or resizing it with learned potentials"}, "ground_state": {"method": "r²SCAN+U", "program": "dft", "energy_above_hull_meV_per_atom": 3}, "notes_on_the_results": {"notes": ["By their coarse meshes of k-points, the list's energies can be several meV off.", "The runs in the list of orders had another structure, spin state or filling of the orbitals than the ground state, so their energies don't measure the coupling of its spins.", "The crystal's structure is within 0.1 Å of space group Pmm2.", "The crystal's relaxation began in space group Pm-3m with 40 atoms in the primitive cell, and didn't keep that symmetry.", "Spins are parallel out to 3.96 Å, and opposed in all of the Mo1–Mo2 pairs at 4.01 Å and in all of the Mo3–Mo4 pairs at 4.02 Å. The spins form alternating (011) layers, 2.9 Å apart. In the usual cubic axes of the undistorted crystal, they are (110) layers. The pairs that O bridges at over 140° are Mo–O–Mo at 3.93 Å (164 to 165°) and 3.96 Å (164 to 168°), all parallel; and Mo–O–Mo at 4.01 to 4.08 Å (162 to 169°), all opposed.", "This is the lowest state found from 51 collinear starts. The list's distances and energies, per Mo, are from rougher runs with fewer k-points, on the structure to which parallel spins first relaxed. With the two compared states relaxed and with the full k-points, this state lies 102 meV per Mo below parallel spins. The order that is lowest in the list has no final run to set against this one, so the pattern of the opposed spins is in doubt. The list leaves out further states, from −77 up.", "Parallel spins gain 32 meV per Mo by a distortion that changes the crystal's symmetry, to which an opposed order led, and the comparison allows for that.", "The electrons with a U may settle in several states, and this is the lowest that a search found in this cell. The orbitals with a U have less symmetry than the starting structure, and the atoms were free to follow."]}}